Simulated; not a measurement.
{"formula": "Ce2Rh3Sn5", "space_group": "Cmc2_1", "property": "relaxed structure and formation energy", "method": {"name": "r²SCAN", "program": "dft", "known_error": "On alloys and other crystals with few anions or none in our tests, it missed measured formation enthalpies by 0.05 eV per atom and volumes by 1.5% on average. Its competing phases and elements may have used any of our builds. Put on one zero, their energies agreed within 0.13 meV per atom in nine of ten, but about one magnetic run in fifty ended in another state."}, "notes": ["A learned potential took the relaxation's first steps, and DFT finished it. No distortion of lower symmetry was looked for, except any that an order of spins or orbitals brings, so the crystal may be unstable against one.", "The values with spin–orbit coupling rest on a further run, with no atom moved and the spins started along c. All the others leave it out.", "The hull is built from a list of measured and predicted phases of these elements, in the same method. Most of those were relaxed by a learned potential and then loosely by DFT, which in a few left the potential's cell as it was.", "In our tests the cohesive energies of 22 transition metals missed by 0.4 eV per atom on average, and a compound carries its elements' errors in proportion.", "The states at the Fermi level are averaged over about 0.1 eV.", "A label such as Ce1 counts that element's sites, in the structure's order.", "The formation energy is relative to fcc Ce, fcc Rh and grey Sn.", "r²SCAN leaves the 4f electron of trivalent Ce at the Fermi level, which can make an insulator a metal. A partly filled 4f shell has several states in r²SCAN, and a calculation can end in one that is up to 0.1 eV per atom above the lowest. r²SCAN puts grey tin, the reference for Sn, about 0.1 eV per atom too far below white tin, the metal (against the real difference in Mehl et al., arXiv:2010.07168). So a metal's formation energy can be about 0.1 eV too high for each Sn atom, as our fit to measured intermetallics also finds, with a wide scatter. That changes its energy above the hull only where elemental Sn is a competing phase.", "r²SCAN can give a metal moments that are too large, or that the real one lacks, and can choose the wrong order.", "The moment on Ce is the spin alone, without the orbital moment, which opposes the spin and is usually larger."], "caution": "Some of these results are doubtful; see the notes after them.", "values": {"formation_energy_eV_per_atom": -0.76, "energy_above_hull_meV_per_atom": 0, "cohesive_energy_eV_per_atom": 4.82, "band_gap_eV": 0.0, "states_at_fermi_level_per_eV_per_atom": 0.88, "unenhanced_sommerfeld_coefficient_mJ_per_K2_per_mol_of_atoms": 2.06, "density_g_per_cm3": 9.02, "volume_Å3_per_atom": 21.76, "magnetic_order": "antiferromagnetic", "kind_of_order_is_decided_in_this_method": false, "net_moment_μB_per_formula_unit": 0.0, "formation_energy_with_spin_orbit_eV_per_atom": -0.758, "band_gap_with_spin_orbit_eV": 0.0, "states_at_fermi_level_with_spin_orbit_per_eV_per_atom": 0.89, "dimensions_of_bonding": 3, "is_polar": true, "nearest_neighbours_Å": {"Rh–Sn": 2.65, "Ce–Rh": 2.75, "Ce–Sn": 3.21}, "neighbours": {"Ce1": "5 Rh (1 at 2.75, 2 at 3.11 and 2 at 3.44 Å), 8 Sn at 3.21 to 3.41 Å and 2 Ce at 3.88 Å", "Ce2": "10 Sn at 3.22 to 3.64 Å and 5 Rh (2 at 3.29, 2 at 3.61 and 1 at 3.67 Å) [1 more Sn at 4.07 Å]", "Rh1": "6 Sn at 2.73 to 2.91 Å and 3 Ce (1 at 2.75 and 2 at 3.29 Å)", "Rh2": "7 Sn at 2.70 to 2.83 Å and 2 Ce at 3.61 Å", "Rh3": "5 Sn at 2.65 to 2.78 Å and 5 Ce (2 at 3.11, 2 at 3.44 and 1 at 3.67 Å)", "Sn1": "3 Rh (2 at 2.65 and 1 at 2.74 Å), 3 Sn (1 at 3.19 and 2 at 3.31 Å) and 4 Ce (2 at 3.22, 1 at 3.32 and 1 at 3.34 Å)", "Sn2": "4 Rh (1 at 2.73, 2 at 2.76 and 1 at 2.83 Å), 5 Sn (1 at 3.05, 2 at 3.22 and 2 at 3.41 Å) and 3 Ce (2 at 3.26 and 1 at 3.59 Å)", "Sn3": "3 Rh (2 at 2.74 and 1 at 2.75 Å), 4 Sn (1 at 3.05, 1 at 3.19 and 2 at 3.22 Å) and 3 Ce (2 at 3.23 and 1 at 3.52 Å)", "Sn4": "4 Rh (1 at 2.70, 1 at 2.76 and 2 at 2.91 Å), 7 Sn at 3.14 to 3.73 Å and 3 Ce (2 at 3.41 and 1 at 3.64 Å) [1 more Ce at 4.07 Å]", "Sn5": "4 Rh (1 at 2.77, 1 at 2.78 and 2 at 2.80 Å), 3 Sn (1 at 3.14 and 2 at 3.31 Å) and 5 Ce (2 at 3.21, 2 at 3.38 and 1 at 3.40 Å)"}, "lowest_mixture_of_other_formulas": [{"formula": "Ce5Rh8Sn15", "space_group": "Pm", "share_of_atoms": 0.8, "formation_energy_eV_per_atom": -0.711, "structure_is_by_analogy": true}, {"formula": "CeRhSn", "space_group": "P-62m", "share_of_atoms": 0.129, "formation_energy_eV_per_atom": -0.927, "structure_is_from": "the Materials Project"}, {"formula": "CeRh2Sn2", "space_group": "P4/nmm", "share_of_atoms": 0.071, "formation_energy_eV_per_atom": -0.764, "structure_is_from": "the Materials Project"}], "energy_above_that_mixture_meV_per_atom": -18}, "structure": {"cell": {"a": 4.52, "b": 26.547, "c": 7.255}, "sites": [["Ce", "4a", 0, 0.0257, 0], ["Ce", "4a", 0, 0.329, 0.0324], ["Rh", "4a", 0, 0.105, 0.7554], ["Rh", "4a", 0, 0.277, 0.5397], ["Rh", "4a", 0, 0.4487, 0.7802], ["Sn", "4a", 0, 0.0957, 0.3786], ["Sn", "4a", 0, 0.2058, 0.8295], ["Sn", "4a", 0, 0.2105, 0.2491], ["Sn", "4a", 0, 0.3781, 0.5008], ["Sn", "4a", 0, 0.4521, 0.1627]], "relaxed_in": "r²SCAN", "before_relaxation": {"source": "a calculated one from the Open Quantum Materials Database", "space_group": "Cmc2_1", "cell": {"a": 4.548, "b": 26.859, "c": 7.314}, "sites": [["Ce", "4a", 0, 0.0241, 0], ["Ce", "4a", 0, 0.3275, 0.0231], ["Rh", "4a", 0, 0.1068, 0.7467], ["Rh", "4a", 0, 0.2771, 0.5313], ["Rh", "4a", 0, 0.4487, 0.7827], ["Sn", "4a", 0, 0.0963, 0.3739], ["Sn", "4a", 0, 0.2055, 0.8203], ["Sn", "4a", 0, 0.2104, 0.2399], ["Sn", "4a", 0, 0.3782, 0.5001], ["Sn", "4a", 0, 0.4508, 0.1645]]}}, "notes_on_the_results": {"notes": ["Learned potentials relaxed some other structures of this formula and put them higher, and DFT didn't calculate them, so one may still be lower. The nearest is in space group Ibam, and is estimated to lie about 35 meV per atom higher.", "The relaxed crystal is itself among the listed phases, one built by analogy with a form of Tb₂Rh₃Sn₅.", "The magnetic order is undecided, since the lowest states are too close to rank with confidence."]}, "run_times": {"relaxation_and_ground_state": ["r²SCAN single point (20 atoms, 20 k-points, spin-polarised): 60 s on 4 vCPUs (AMD EPYC).", "r²SCAN single point, 19 runs: from 19 s (20 atoms, 120 k-points, light settings) to 5.7 min (40 atoms, 144 k-points, spin-polarised) on 16 vCPUs, summing to 36 min.", "r²SCAN relaxation (20 atoms, 135 k-points, spin-polarised, 5 steps): 75 s on 16 vCPUs (AMD EPYC).", "r²SCAN single point (20 atoms, 162 k-points, spin-polarised, light settings): 21 min on 16 vCPUs (AMD EPYC).", "r²SCAN single point with band energies (40 atoms, 144 k-points, bands at 176 k-points, spin-polarised): 16 min on 16 vCPUs (Intel Xeon).", "r²SCAN single point with density of states (40 atoms, 24 k-points, 192-point k-mesh for the density of states, spin-polarised): 4.6 min on 16 vCPUs (AMD EPYC).", "r²SCAN+SOC single point with density of states (40 atoms, 24 k-points, 192-point k-mesh for the density of states): 12 min on 16 vCPUs (AMD EPYC).", "Together these used 24 vCPU-hours."]}}